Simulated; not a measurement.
{"series": "Selective deposition: a molecule's loss from a layer of MeSO₃H [methanesulfonic acid] on each surface, by heat", "what_changes": "the surface", "about": "These values are gathered from the members' own records, and the series may have further members that aren't given here. A pair of members is compared in the methods that have both. The methods disagree on it if two put it in opposite orders, each by more than any stated margin, and it's otherwise too close to tell if one is within that margin. Signs are counted likewise. A percentage is null where the mean size is within the margin. Agreement between methods doesn't show that they're right.", "quantities": [{"quantity": "the energy of the fastest reaction's top, from the reactants, in eV", "methods_and_checks": ["Each member is the first loss from one small, full layer, of a molecule from its better-held half (or of the nearest pairs, for a disulfide). A molecule's going back as it came is left out of the losses by heat. Which sorts were searched depends on what lies near those molecules, such as a proton of the face's, so a difference between members may be their packings' doing. A lower path, or another reaction altogether, may exist. Plane-wave PAW DFT on slabs in the DFT code. Learned potentials proposed the structures, r²SCAN+rVV10 converged them, and any other method is a single point on those. Energies have no zero-point terms. The fastest of the searched reactions is taken for each member, by transition-state theory at 250 °C and 10 Pa, so its sort can change along the series. No rate can exceed the gas's collisions with a site. A star marks what is bound to the surface, and an amorphous face is one small patch, whose sites may not be typical. A product can fall back until its by-product leaves, or until a further step uses it up, which is assumed to take a second. An H atom that splits off an arriving molecule on a metal is assumed not to return. This method's transition states missed our check against measurements: r²SCAN+rVV10 put 18 of 19, mostly of small molecules on silicon and metals, lower against the gas than experiments do, and was off by 0.38 eV on average (76% of their mean size, or 3.7 decades in a rate at 250 °C), and rev-vdW-DF2 by 0.30 eV (59%). A second check judged r²SCAN+rVV10's mean errors by pass marks that we fixed beforehand. Its measurements are mostly of small molecules, and its desorptions mostly of weakly bound ones, near 200 K. The 55 free-energy barriers to desorption from metals were 22% off, mostly too high, which passes, but is no better than guessing one value for all (rev-vdW-DF2 was 30% off, mostly too low, and misses). Without Au and Ag r²SCAN+rVV10's error is 32%, which would miss. The 31 on bare oxides and graphite were 18% off, which passes (rev-vdW-DF2 was 29% off, and misses). The 20 prefactors of desorption were 1.5 decades off, mostly too high, which only just passes, but is no better than guessing one value for all. The 16 free-energy barriers to a first reaction on metals were 26% off, mostly too low, which misses (rev-vdW-DF2 was 26% off, mostly too low, and misses). The 14 free-energy barriers to a layer's decomposition on metals were 51% off, mostly too high, which misses, and is no better than guessing one value for all (rev-vdW-DF2 was 50% off, and misses). The worst was four times too high, in a perfect layer that left its fragments no free site, and 3 more layers gave no value. The 10 chances that a precursor reacts at a collision were 4.2 decades off, too high in 8, which misses, and is no better than guessing one value for all (rev-vdW-DF2 was 4.0 decades off, too high in 8, and misses). About half of those references are our estimates from the dose that saturates a face, whereas the calculation is for its best site. The 12 chances that H₂ or CH₄ reacts at a collision with a metal were 1.6 decades off, too high in 12, which passes (rev-vdW-DF2 was 1.0 decades off, too high in 10, and passes). The 43 full layers' densities were 27% off, which misses. On metals the outcome was right for 42 of 43 molecules that react on heating, and 18 of 27 that leave whole, which misses. Another 5 of its slowest cases hadn't ended. No rate was checked for a precursor of Mo, Ru or Hf, on a native oxide, or for any precursor on a layer. These are calculated steps on ideal slabs, and no forecast of whether or where a film grows, even where the methods agree. A rule that we built on such steps called 22 of 50 published cases of selective deposition rightly (44%), where always saying “no selectivity” gets 25."], "members": [{"member": "amorphous HfO₂ with 6.7 OH per nm²", "note": "CH₃O₃S* + H* → MeSO₃H. Its saddle is that of one stage of the reaction, and wasn't joined to the reactants and the product, so a higher one may lie on the way. In r²SCAN+rVV10 its products lie 1.06 eV above that top, which can matter more to its rate. The layer is crowded, in that its weakest molecule gains 0.9 eV less than a lone one in r²SCAN+rVV10. Any one molecule's loss can relieve that, so a fast loss may only thin the layer.", "r²SCAN+rVV10": 1.34, "rev-vdW-DF2": 1.15, "optB88-vdW": 1.13, "HSE06-D3(BJ)": 1.3, "ωB97M-V": 1.39}, {"member": "amorphous SiO₂ with 4.1 OH per nm²", "note": "CH₃O₃S* + H* → MeSO₃H. A stretch of its way has no located saddle, and a higher one may lie there. In r²SCAN+rVV10 its products lie 0.81 eV above that top, which can matter more to its rate. The step CH₃O₃S* + H* → MeSO₃H uses up a cell's 1 remaining acidic H, so by itself it can take at most 1 of its 5 molecules, and only thins the layer. The layer is crowded, in that its weakest molecule gains 0.5 eV less than a lone one in r²SCAN+rVV10. Any one molecule's loss can relieve that, so a fast loss may only thin the layer.", "r²SCAN+rVV10": 1.07, "rev-vdW-DF2": 0.94, "optB88-vdW": 1.0, "HSE06-D3(BJ)": 1.12, "ωB97M-V": 1.11}, {"member": "amorphous Si₃N₄ with 4.3 NH₂ and 4.3 NH per nm²", "note": "CH₃O₃S* + H* → MeSO₃H. Another proposed path, which might be lower, came to nothing in DFT. In r²SCAN+rVV10 its products lie 1.07 eV above that top, which can matter more to its rate. The layer is crowded, in that its weakest molecule gains 0.3 eV less than a lone one in r²SCAN+rVV10. Any one molecule's loss can relieve that, so a fast loss may only thin the layer.", "r²SCAN+rVV10": 3.26, "rev-vdW-DF2": 3.01, "optB88-vdW": 3.03, "HSE06-D3(BJ)": 3.3, "ωB97M-V": 3.28}, {"member": "bare Cu(111)", "note": "CH₃O₃S* → CH₃O₂S* + O*. Its cell is the wider one. In CH₃O₃S* → CH₃O₂S* + O* nothing was followed to the gas. Its products lie where the path ended, which may be far above their lowest places. So the molecule may decompose nearly as fast as it crosses that top. In CH₃O₃S* → CH₃* + O₃S* nothing was followed to the gas. Its products lie where the path ended, which may be far above their lowest places. So the molecule may decompose nearly as fast as it crosses that top. An acid's layer on a metal may also decompose by C–H scission, which wasn't searched, and so may go far sooner than this.", "r²SCAN+rVV10": 1.83, "rev-vdW-DF2": 1.58, "optB88-vdW": 1.56}, {"member": "bare Mo(110)", "note": "CH₃O₃S* → CH₃O₂S* + O*. Its cell is the wider one. In CH₃O₃S* → CH₃O₂S* + O* nothing was followed to the gas. Its products lie where the path ended, which may be far above their lowest places. So the molecule may decompose nearly as fast as it crosses that top. In CH₃O₃S* → CH₃* + O₃S* nothing was followed to the gas. Its products lie where the path ended, which may be far above their lowest places. So the molecule may decompose nearly as fast as it crosses that top. An acid's layer on a metal may also decompose by C–H scission, which wasn't searched, and so may go far sooner than this. ", "r²SCAN+rVV10": 1.44, "rev-vdW-DF2": 1.11, "optB88-vdW": 1.07}, {"member": "bare Ru(0001)", "note": "CH₃O₃S* → CH₃* + O₃S*. Its cell is the wider one. In CH₃O₃S* → CH₃* + O₃S* nothing was followed to the gas. Its products lie where the path ended, which may be far above their lowest places. So the molecule may decompose nearly as fast as it crosses that top. In CH₃O₃S* → CH₃O₂S* + O* nothing was followed to the gas. Its products lie where the path ended, which may be far above their lowest places. So the molecule may decompose nearly as fast as it crosses that top. An acid's layer on a metal may also decompose by C–H scission, which wasn't searched, and so may go far sooner than this. ", "r²SCAN+rVV10": 1.57, "rev-vdW-DF2": 1.31, "optB88-vdW": 1.26}, {"member": "bare TiN(100)", "note": "CH₃O₃S* → CH₃O₂S* + O*. Its cell is the wider one. In CH₃O₃S* → CH₃O₂S* + O* nothing was followed to the gas. Its products lie where the path ended, which may be far above their lowest places. So the molecule may decompose nearly as fast as it crosses that top. In 2 CH₃SO₃* → C₂H₆SO₃* + SO₃* nothing was followed to the gas. Its products lie where the path ended, which may be far above their lowest places. So the molecule may decompose nearly as fast as it crosses that top. An acid's layer on a metal may also decompose by C–H scission, which wasn't searched, and so may go far sooner than this.", "r²SCAN+rVV10": 2.05, "rev-vdW-DF2": 1.81, "optB88-vdW": 1.69}, {"member": "bare W(110)", "note": "CH₃O₃S* → CH₃O₂S* + O*. Its cell is the wider one. In CH₃O₃S* → CH₃O₂S* + O* nothing was followed to the gas. Its products lie where the path ended, which may be far above their lowest places. So the molecule may decompose nearly as fast as it crosses that top. In CH₃SO₃* → CH₃* + SO₂* + O* nothing was followed to the gas. Its products lie where the path ended, which may be far above their lowest places. So the molecule may decompose nearly as fast as it crosses that top. An acid's layer on a metal may also decompose by C–H scission, which wasn't searched, and so may go far sooner than this.", "r²SCAN+rVV10": 1.52, "rev-vdW-DF2": 1.17, "optB88-vdW": 1.14}], "agreement": {"margin": 0.03, "all methods": {"on_each_member's_sign": {"agree": 8, "disagree": 0}, "on_each_pair's_order": {"agree": 26, "disagree": 1, "too_close_to_tell": 1}}, "rev-vdW-DF2 against r²SCAN+rVV10": {"on_each_member's_sign": {"agree": 8, "disagree": 0}, "on_each_pair's_order": {"agree": 26, "disagree": 1, "too_close_to_tell": 1}, "mean_difference": -0.25, "mean_absolute_difference_as_percent_of_the_mean_size": 14.2, "mean_absolute_difference_in_changes_between_members_as_percent_of_their_mean_size": 11.4}, "optB88-vdW against r²SCAN+rVV10": {"on_each_member's_sign": {"agree": 8, "disagree": 0}, "on_each_pair's_order": {"agree": 26, "disagree": 1, "too_close_to_tell": 1}, "mean_difference": -0.275, "mean_absolute_difference_as_percent_of_the_mean_size": 15.6, "mean_absolute_difference_in_changes_between_members_as_percent_of_their_mean_size": 16.9}, "HSE06-D3(BJ) against r²SCAN+rVV10": {"on_each_member's_sign": {"agree": 3, "disagree": 0}, "on_each_pair's_order": {"agree": 3, "disagree": 0}, "mean_difference": 0.0167, "mean_absolute_difference_as_percent_of_the_mean_size": 2.3, "mean_absolute_difference_in_changes_between_members_as_percent_of_their_mean_size": 4.1}, "ωB97M-V against r²SCAN+rVV10": {"on_each_member's_sign": {"agree": 3, "disagree": 0}, "on_each_pair's_order": {"agree": 3, "disagree": 0}, "mean_difference": 0.0367, "mean_absolute_difference_as_percent_of_the_mean_size": 1.9, "mean_absolute_difference_in_changes_between_members_as_percent_of_their_mean_size": 1.4}}}, {"quantity": "the fastest reaction's effective free-energy barrier G at 250 °C, in eV, such that its rate for a site is (kT/h) exp(−G/kT)", "methods_and_checks": ["Each member is the first loss from one small, full layer, of a molecule from its better-held half (or of the nearest pairs, for a disulfide). A molecule's going back as it came is left out of the losses by heat. Which sorts were searched depends on what lies near those molecules, such as a proton of the face's, so a difference between members may be their packings' doing. A lower path, or another reaction altogether, may exist. Plane-wave PAW DFT on slabs in the DFT code. Learned potentials proposed the structures, r²SCAN+rVV10 converged them, and any other method is a single point on those. Energies have no zero-point terms. The fastest of the searched reactions is taken for each member, by transition-state theory at 250 °C and 10 Pa, so its sort can change along the series. No rate can exceed the gas's collisions with a site. A star marks what is bound to the surface, and an amorphous face is one small patch, whose sites may not be typical. A product can fall back until its by-product leaves, or until a further step uses it up, which is assumed to take a second. An H atom that splits off an arriving molecule on a metal is assumed not to return. This method's transition states missed our check against measurements: r²SCAN+rVV10 put 18 of 19, mostly of small molecules on silicon and metals, lower against the gas than experiments do, and was off by 0.38 eV on average (76% of their mean size, or 3.7 decades in a rate at 250 °C), and rev-vdW-DF2 by 0.30 eV (59%). A second check judged r²SCAN+rVV10's mean errors by pass marks that we fixed beforehand. Its measurements are mostly of small molecules, and its desorptions mostly of weakly bound ones, near 200 K. The 55 free-energy barriers to desorption from metals were 22% off, mostly too high, which passes, but is no better than guessing one value for all (rev-vdW-DF2 was 30% off, mostly too low, and misses). Without Au and Ag r²SCAN+rVV10's error is 32%, which would miss. The 31 on bare oxides and graphite were 18% off, which passes (rev-vdW-DF2 was 29% off, and misses). The 20 prefactors of desorption were 1.5 decades off, mostly too high, which only just passes, but is no better than guessing one value for all. The 16 free-energy barriers to a first reaction on metals were 26% off, mostly too low, which misses (rev-vdW-DF2 was 26% off, mostly too low, and misses). The 14 free-energy barriers to a layer's decomposition on metals were 51% off, mostly too high, which misses, and is no better than guessing one value for all (rev-vdW-DF2 was 50% off, and misses). The worst was four times too high, in a perfect layer that left its fragments no free site, and 3 more layers gave no value. The 10 chances that a precursor reacts at a collision were 4.2 decades off, too high in 8, which misses, and is no better than guessing one value for all (rev-vdW-DF2 was 4.0 decades off, too high in 8, and misses). About half of those references are our estimates from the dose that saturates a face, whereas the calculation is for its best site. The 12 chances that H₂ or CH₄ reacts at a collision with a metal were 1.6 decades off, too high in 12, which passes (rev-vdW-DF2 was 1.0 decades off, too high in 10, and passes). The 43 full layers' densities were 27% off, which misses. On metals the outcome was right for 42 of 43 molecules that react on heating, and 18 of 27 that leave whole, which misses. Another 5 of its slowest cases hadn't ended. No rate was checked for a precursor of Mo, Ru or Hf, on a native oxide, or for any precursor on a layer. These are calculated steps on ideal slabs, and no forecast of whether or where a film grows, even where the methods agree. A rule that we built on such steps called 22 of 50 published cases of selective deposition rightly (44%), where always saying “no selectivity” gets 25."], "members": [{"member": "amorphous HfO₂ with 6.7 OH per nm²", "note": "CH₃O₃S* + H* → MeSO₃H. Its saddle is that of one stage of the reaction, and wasn't joined to the reactants and the product, so a higher one may lie on the way. In r²SCAN+rVV10 its products lie 1.06 eV above that top, which can matter more to its rate. In r²SCAN+rVV10 that rate is 10^-3.5 s⁻¹. The layer is crowded, in that its weakest molecule gains 0.9 eV less than a lone one in r²SCAN+rVV10. Any one molecule's loss can relieve that, so a fast loss may only thin the layer.", "r²SCAN+rVV10": 1.71, "rev-vdW-DF2": 1.33, "optB88-vdW": 1.53, "HSE06-D3(BJ)": 1.7, "ωB97M-V": 1.84}, {"member": "amorphous SiO₂ with 4.1 OH per nm²", "note": "CH₃O₃S* + H* → MeSO₃H. A stretch of its way has no located saddle, and a higher one may lie there. In r²SCAN+rVV10 its products lie 0.81 eV above that top, which can matter more to its rate. In r²SCAN+rVV10 that rate is 10^1.0 s⁻¹. The step CH₃O₃S* + H* → MeSO₃H uses up a cell's 1 remaining acidic H, so by itself it can take at most 1 of its 5 molecules, and only thins the layer. The layer is crowded, in that its weakest molecule gains 0.5 eV less than a lone one in r²SCAN+rVV10. Any one molecule's loss can relieve that, so a fast loss may only thin the layer.", "r²SCAN+rVV10": 1.25, "rev-vdW-DF2": 1.0, "optB88-vdW": 1.21, "HSE06-D3(BJ)": 1.28, "ωB97M-V": 1.24}, {"member": "amorphous Si₃N₄ with 4.3 NH₂ and 4.3 NH per nm²", "note": "CH₃O₃S* + H* → MeSO₃H. Another proposed path, which might be lower, came to nothing in DFT. In r²SCAN+rVV10 its products lie 1.07 eV above that top, which can matter more to its rate. In r²SCAN+rVV10 that rate is 10^-22.4 s⁻¹. The layer is crowded, in that its weakest molecule gains 0.3 eV less than a lone one in r²SCAN+rVV10. Any one molecule's loss can relieve that, so a fast loss may only thin the layer.", "r²SCAN+rVV10": 3.68, "rev-vdW-DF2": 3.37, "optB88-vdW": 3.6, "HSE06-D3(BJ)": 3.8, "ωB97M-V": 3.79}, {"member": "bare Cu(111)", "note": "CH₃O₃S* → CH₃O₂S* + O*. No value is given, since a reaction is crossed far faster than any lasts, so that the rate would rest on what happens next. Its cell is the wider one. In CH₃O₃S* → CH₃O₂S* + O* nothing was followed to the gas. Its products lie where the path ended, which may be far above their lowest places. So the molecule may decompose nearly as fast as it crosses that top. In CH₃O₃S* → CH₃* + O₃S* nothing was followed to the gas. Its products lie where the path ended, which may be far above their lowest places. So the molecule may decompose nearly as fast as it crosses that top. An acid's layer on a metal may also decompose by C–H scission, which wasn't searched, and so may go far sooner than this."}, {"member": "bare Mo(110)", "note": "CH₃O₃S* → CH₃O₂S* + O*. No value is given, since a reaction is crossed far faster than any lasts, so that the rate would rest on what happens next. Its cell is the wider one. In CH₃O₃S* → CH₃O₂S* + O* nothing was followed to the gas. Its products lie where the path ended, which may be far above their lowest places. So the molecule may decompose nearly as fast as it crosses that top. In CH₃O₃S* → CH₃* + O₃S* nothing was followed to the gas. Its products lie where the path ended, which may be far above their lowest places. So the molecule may decompose nearly as fast as it crosses that top. An acid's layer on a metal may also decompose by C–H scission, which wasn't searched, and so may go far sooner than this. "}, {"member": "bare Ru(0001)", "note": "CH₃O₃S* → CH₃* + O₃S*. No value is given, since a reaction is crossed far faster than any lasts, so that the rate would rest on what happens next. Its cell is the wider one. In CH₃O₃S* → CH₃* + O₃S* nothing was followed to the gas. Its products lie where the path ended, which may be far above their lowest places. So the molecule may decompose nearly as fast as it crosses that top. In CH₃O₃S* → CH₃O₂S* + O* nothing was followed to the gas. Its products lie where the path ended, which may be far above their lowest places. So the molecule may decompose nearly as fast as it crosses that top. An acid's layer on a metal may also decompose by C–H scission, which wasn't searched, and so may go far sooner than this. "}, {"member": "bare TiN(100)", "note": "CH₃O₃S* → CH₃O₂S* + O*. No value is given, since a reaction is crossed far faster than any lasts, so that the rate would rest on what happens next. Its cell is the wider one. In CH₃O₃S* → CH₃O₂S* + O* nothing was followed to the gas. Its products lie where the path ended, which may be far above their lowest places. So the molecule may decompose nearly as fast as it crosses that top. In 2 CH₃SO₃* → C₂H₆SO₃* + SO₃* nothing was followed to the gas. Its products lie where the path ended, which may be far above their lowest places. So the molecule may decompose nearly as fast as it crosses that top. An acid's layer on a metal may also decompose by C–H scission, which wasn't searched, and so may go far sooner than this."}, {"member": "bare W(110)", "note": "CH₃O₃S* → CH₃O₂S* + O*. In r²SCAN+rVV10 that rate is 10^-0.7 s⁻¹. Its cell is the wider one. In CH₃O₃S* → CH₃O₂S* + O* nothing was followed to the gas. Its products lie where the path ended, which may be far above their lowest places. So the molecule may decompose nearly as fast as it crosses that top. In CH₃SO₃* → CH₃* + SO₂* + O* nothing was followed to the gas. Its products lie where the path ended, which may be far above their lowest places. So the molecule may decompose nearly as fast as it crosses that top. An acid's layer on a metal may also decompose by C–H scission, which wasn't searched, and so may go far sooner than this.", "r²SCAN+rVV10": 1.42, "rev-vdW-DF2": 1.07, "optB88-vdW": 1.04}], "agreement": {"margin": 0.05, "all methods": {"on_each_member's_sign": {"agree": 4, "disagree": 0}, "on_each_pair's_order": {"agree": 5, "disagree": 1}}, "rev-vdW-DF2 against r²SCAN+rVV10": {"on_each_member's_sign": {"agree": 4, "disagree": 0}, "on_each_pair's_order": {"agree": 6, "disagree": 0}, "mean_difference": -0.322, "mean_absolute_difference_as_percent_of_the_mean_size": 16.0, "mean_absolute_difference_in_changes_between_members_as_percent_of_their_mean_size": 5.7}, "optB88-vdW against r²SCAN+rVV10": {"on_each_member's_sign": {"agree": 4, "disagree": 0}, "on_each_pair's_order": {"agree": 5, "disagree": 1}, "mean_difference": -0.17, "mean_absolute_difference_as_percent_of_the_mean_size": 8.4, "mean_absolute_difference_in_changes_between_members_as_percent_of_their_mean_size": 14.8}, "HSE06-D3(BJ) against r²SCAN+rVV10": {"on_each_member's_sign": {"agree": 3, "disagree": 0}, "on_each_pair's_order": {"agree": 3, "disagree": 0}, "mean_difference": 0.0467, "mean_absolute_difference_as_percent_of_the_mean_size": 2.4, "mean_absolute_difference_in_changes_between_members_as_percent_of_their_mean_size": 5.3}, "ωB97M-V against r²SCAN+rVV10": {"on_each_member's_sign": {"agree": 3, "disagree": 0}, "on_each_pair's_order": {"agree": 3, "disagree": 0}, "mean_difference": 0.0767, "mean_absolute_difference_as_percent_of_the_mean_size": 3.8, "mean_absolute_difference_in_changes_between_members_as_percent_of_their_mean_size": 5.8}}}]}